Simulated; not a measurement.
{"formula": "KSr2SbBr8", "space_group": "P2/m", "property": "Mössbauer parameters", "of": {"nucleus": "121Sb"}, "method": {"name": "r²SCAN+rVV10", "program": "dft", "known_error": "In our tests its isomer shifts missed 16 measured ones by 0.5 mm/s on average, and its quadrupole couplings missed 83 measured ones of various elements, three of them Sb's, by 10% in the median."}, "notes": ["The parameters are for atoms at rest. Velocities are for the γ ray of 37.13 keV. The coupling is eQVzz, for the ground level's tabulated quadrupole moment Q of −543 mb (Stone, IAEA, INDC(NDS)-0833, 2021).", "The isomer shift is against InSb, from the density at the nucleus by a straight line that is fitted to the measured shifts of 16 sites. In our tests that line put InSb itself at +0.47 mm/s, and not at zero. How well it ranks similar crystals hasn't been tested.", "Spin–orbit coupling is left out, which can move the gradients at and beside Sb. In our tests it moved some heavy elements' by next to nothing, and Bi's in Bi₂Se₃ by over half.", "The remaining notes are on the crystal's structure and ground state.", "The gap of a halide in r²SCAN+rVV10 is typically 25 to 35% too narrow, by our tests.", "With spin–orbit coupling a gap in r²SCAN+rVV10 is usually too narrow, so it needn't be nearer the real one than the gap without."], "structure": {"cell": {"a": 6.751, "b": 9.226, "c": 6.986, "beta": 90.24}, "sites": [["K", "1a", 0, 0, 0], ["Sr", "2l", 0.5, 0.249, 0.5], ["Sb", "1b", 0, 0.5, 0], ["Br", "2m", 0.2538, 0, 0.3701], ["Br", "2n", 0.2356, 0.5, 0.3419], ["Br", "4o", 0.2458, 0.2814, 0.8584]], "relaxed_in": "r²SCAN+rVV10", "starting_structure": "a calculated one from the Alexandria database"}, "values": {"sites": {"Sb": {"isomer_shift_mm_per_s": -9.81, "quadrupole_coupling_mm_per_s": -2.78, "Vzz_1e21_V_per_m2": 6.34, "asymmetry": 0.11, "Vzz_axis": "towards a neighbouring Br"}}}, "ground_state": {"method": "r²SCAN+rVV10", "program": "dft", "energy_above_hull_meV_per_atom": 76, "magnetic_order": "none"}, "notes_on_the_results": {"notes": ["By Löwdin's projections, Sb's valence shell holds 1.96 s and 2.06 p electrons, of which the p orbital along the axis of Vzz holds 0.67 electrons, and the two across it 0.70 each on average. These counts move charge from anions to cations, so they compare only between sites with like neighbours, and to about 0.03 electron. In our tests an imbalance of under 0.2 electron followed the gradient poorly. In a few test crystals an s electron was worth about −19 mm/s of shift, and a p electron +1."]}, "run_times": {"this_property": ["r²SCAN+rVV10 single point with electric field gradients (12 atoms, 96 k-points): 16 s on 16 vCPUs (Intel Xeon).", "r²SCAN+rVV10 single point (12 atoms, 96 k-points): 13 s on 16 vCPUs (Intel Xeon).", "Together these used 7.7 vCPU-minutes."]}}